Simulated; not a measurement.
{"formula": "CuSeO3", "space_group": "C2/m", "property": "magnetic ordering temperature, exchange couplings and magnons", "method": {"name": "r²SCAN+U+rVV10 (U = 3 eV on Cu) fit to collinear orders' energies, with a classical Monte Carlo", "program": "The DFT code and UppASD 6.0.2", "known_error": "Our tests had too few crystals with such spins to give its error."}, "notes": ["The couplings are from the energies of collinear orders, with the relaxed crystal held. 21 runs were made, in cells of up to 20 atoms. The k-meshes have 32 to 64 points.", "The magnons are from linear spin-wave theory without anisotropy.", "Without a U, this fit gave KCuF₃ five times its measured temperature, so with spins on Cu its temperatures may be far too high.", "The Curie–Weiss temperature is much rougher than an ordering temperature, and can have the wrong sign where couplings compete.", "A coupling's neighbours are the number of such pairs that an atom of its first site has, on average.", "With the same couplings, quantum spins S would have mean-field and Curie–Weiss temperatures (S + 1)/S times as large as these classical ones.", "With a U the couplings and magnons may still be too strong. Classical spins order too low, which can hide that in the temperature.", "The remaining notes are on the crystal's structure and ground state.", "In our tests on ten oxides and oxychlorides of divalent Cu, the gap in r²SCAN with a U missed measured ones by 0.4 eV on average, and was from 1.0 too narrow to 0.4 too wide.", "r²SCAN+U+rVV10 can choose the wrong magnetic order, or give one to a crystal that really has none."], "caution": "Some of these results are doubtful; see the notes after them.", "values": {"neel_temperature_K": 16, "mean_field_temperature_K": 42, "curie_weiss_temperature_K": -39, "model_keeps_the_order": true, "magnon_bandwidth_meV": 22, "fastest_magnon_speed_km_per_s": 9.2, "slowest_magnon_speed_km_per_s": 2.6, "mean_spins_with_what_they_induce_μB": {"Cu": 1.0}, "chief_couplings": [{"pair": "Cu–Cu", "distance_Å": 3.22, "neighbours": 2, "spins": "opposed", "J_meV": -5.24}, {"pair": "Cu–Cu", "distance_Å": 3.54, "neighbours": 2, "spins": "opposed", "J_meV": 0.3}, {"pair": "Cu–Cu", "distance_Å": 4.79, "neighbours": 2, "spins": "parallel", "J_meV": 0.59}, {"pair": "Cu–Cu", "distance_Å": 6.04, "neighbours": 2, "spins": "opposed", "J_meV": -0.25}, {"pair": "Cu–Cu", "distance_Å": 6.44, "neighbours": 2, "spins": "parallel", "J_meV": -0.39}]}, "measured": ["Measured on CuSeO3 (P21/c): Néel temperature 8 K (by magnetic susceptibility, on a single crystal)."], "structure": {"cell": {"a": 6.441, "b": 7.086, "c": 6.939, "beta": 119.48}, "sites": [["Cu", "4e", 0.25, 0.25, 0], ["Se", "4i", 0.1565, 0, 0.3455], ["O", "4i", 0.1386, 0, 0.8783], ["O", "8j", 0.259, 0.1925, 0.2748]], "relaxed_in": "r²SCAN+U+rVV10 (U = 3 eV on Cu)", "starting_structure": "a calculated one from the Alexandria database"}, "ground_state": {"method": "r²SCAN+U+rVV10", "program": "dft", "energy_above_hull_meV_per_atom": 27, "magnetic_order": "antiferromagnetic"}, "notes_on_the_results": {"notes": ["They are fitted to E = −Σ J e·e over pairs of unit vectors, so a positive J favours parallel spins. There are 7 couplings, out to 6.8 Å, which take in those of longer bonds. Of the couplings, 2 are too small to tell from none, and taken as none. The fit misses the energies by 0.23 meV per spin, where those energies span 12 meV per spin. So large a misfit could hide weak couplings that matter, so the results are rough.", "All of one atom's couplings add up to: Cu +10.8 meV. In such a sum each counts as positive where it favours this order. In the model, parallel spins lie 10 meV per spin above this order, with the structure held.", "In the model this order is stable against every small turn, so no spiral, canting or other order lies lower.", "The remaining notes are on the crystal's structure and ground state.", "The crystal lies 27 meV per atom above another structure of this formula, one from the Materials Project in space group Pbca."]}, "run_times": {"this_property": ["r²SCAN+U+rVV10 single point, 2 runs (10 atoms, 64 k-points, spin-polarised): 12 to 21 s each on 4 vCPUs (Intel Xeon).", "r²SCAN+U+rVV10 single point, 19 runs (20 atoms, spin-polarised): from 5 s (36 k-points) to 24 s (40 k-points) on 16 vCPUs, summing to 4.0 min.", "UppASD, classical Heisenberg Monte Carlo temperature scan with the model's ground state and spin waves (2 spins and 10 couplings per cell, supercells of some thousands of spins): 20 s on 16 vCPUs (AMD EPYC).", "Together these used 71 vCPU-minutes."]}}